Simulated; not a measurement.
{"material": "amorphous Fe₆₄Si₂₀B₁₆", "nominal_atomic_percent": {"B": 16.0, "Fe": 64.0, "Si": 20.0}, "how_its_cells_were_made": "The learned potential PET-OMat-S 1.0 cooled 4 melts of about 100 atoms (starting temperature 2400 to 2600 K) at 66 to 71 K/ps, with its pressure corrected to DFT's, to 45% of their starting temperature, and then to 300 K in a few ps. VASP, in r²SCAN at one k-point, with collinear spin from a ferromagnetic start, then relaxed each glass's atoms and volume at 0 K. So fast a quench leaves more disorder than a real glass has, and the composition may really crystallise or unmix.", "cell": "Number 2 of 4. One cell's values scatter about the glass's.", "atoms_in_the_cell": {"B": 16, "Fe": 64, "Si": 20}, "structure": {"method": "A learned potential's quench, relaxed in r²SCAN by VASP.", "cubic_cell_side_angstrom": 10.23, "positions_angstrom": {"B": [[1.11, 6.31, 4.37], [4.38, 7.14, 4.69], [4.19, 3.25, 10.18], [6.68, 8.15, 6.04], [3.13, 4.23, 5.21], [0.25, 6.89, 9.65], [7.47, 5.28, 4.3], [0.37, 4.68, 6.82], [2.49, 3.76, 3.6], [1.86, 5.55, 5.92], [4.75, 5.14, 2.4], [9.71, 6.91, 8.15], [6.55, 9.07, 2.6], [9.08, 5.43, 7.29], [0.85, 1.61, 4.88], [5.65, 6.79, 5.86]], "Fe": [[1.67, 2.06, 2.88], [8.25, 3.46, 7.86], [1.44, 5.51, 0.4], [8.85, 4.31, 5.46], [1.39, 7.2, 2.42], [2.37, 7.57, 5.83], [6.88, 7.74, 0.95], [2.02, 10.07, 5.14], [3.05, 5.74, 3.79], [7.61, 6.31, 6.17], [5.76, 3.55, 1.41], [1.98, 9.83, 1.98], [8.91, 0.79, 7.69], [9.48, 2.39, 3.82], [4.08, 0.62, 6.33], [6.9, 10.12, 6.31], [1.6, 6.13, 8.05], [3.71, 5.14, 9.2], [9.69, 0.58, 1.14], [0.91, 4.81, 2.65], [3.19, 8.49, 3.62], [6.92, 7.44, 3.94], [0.03, 2.53, 6.58], [2.23, 3.79, 7.16], [5.43, 9.43, 4.31], [7.93, 4.21, 0.29], [6.9, 5.58, 2.3], [10.19, 3.28, 1.05], [9.29, 6.19, 1.13], [3.04, 4.02, 1.56], [5.63, 1.72, 5.02], [4.66, 7.89, 10.11], [2.62, 9.4, 7.86], [7.33, 10.17, 1.04], [9.29, 6.4, 3.82], [2.23, 7.81, 9.92], [8.57, 8.51, 7.36], [10.07, 4.62, 9.04], [10.22, 6.65, 6.12], [7.77, 0.4, 3.73], [2.12, 3.4, 9.55], [0.89, 4.04, 4.84], [5.92, 3.67, 9.06], [3.93, 5.66, 6.4], [3.72, 1.64, 1.23], [8.72, 8.42, 2.5], [4.64, 9.49, 1.73], [6.31, 7.84, 8.23], [6.46, 4.0, 6.04], [6.24, 1.75, 7.65], [5.84, 1.18, 2.53], [7.89, 6.08, 8.89], [0.59, 8.36, 4.28], [9.59, 0.27, 5.48], [0.77, 9.97, 9.34], [4.58, 8.49, 6.29], [5.03, 7.27, 2.61], [4.43, 3.22, 3.47], [8.75, 8.23, 9.75], [7.91, 1.86, 9.74], [5.42, 5.32, 4.35], [7.04, 3.22, 3.73], [3.77, 1.75, 8.7], [2.76, 2.24, 5.16]], "Si": [[5.91, 5.74, 0.08], [8.0, 2.15, 1.84], [7.29, 9.91, 8.91], [8.84, 4.37, 2.74], [10.16, 2.16, 9.1], [3.25, 9.98, 10.09], [3.69, 0.74, 3.55], [7.96, 2.04, 5.75], [4.99, 9.83, 8.22], [5.81, 5.53, 7.73], [1.54, 1.5, 0.57], [4.42, 3.14, 6.76], [0.11, 0.17, 3.32], [5.64, 1.5, 10.21], [0.58, 8.94, 6.83], [0.27, 8.5, 0.93], [3.73, 7.29, 8.05], [1.85, 1.29, 7.28], [3.38, 6.39, 1.28], [8.64, 8.39, 5.09]]}}, "density": {"method": "The volume that VASP's r²SCAN gave after the learned potential's quench.", "known_error": "Against 31 measured amorphous metals it was 3% high on average, and its root-mean-square error in a change was 9%.", "g_per_cm3": 6.68}}